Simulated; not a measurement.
{"material": "Tl(0001) on Si₃N₄(10−10) (α-silicon nitride structure)", "family": "metal films on covalent crystals", "design": {"metal": "Tl(0001)", "substrate": "alpha-Si3N4(10-10)"}, "interface": "Tl(0001) on Si₃N₄(10−10) (α-silicon nitride structure)", "metal_structure": "hcp", "model": "A clean film on a clean face, at 0 K. It is strained to a common cell with at least six of its atoms to a layer, and never to a smaller one or a multiple of that, even where the two lattices match, so it usually meets the face at many different sites. The work of adhesion is the work to part them, or twice the metal's surface energy if that is less. The contact angle follows from it by the Young–Dupré equation.", "method": "r²SCAN+rVV10 with PAW, in the DFT code. The learned potential PET-MAD searched for the face's reconstruction and the film's placing, and DFT relaxed the lowest that it found, with the ceramic's lower half held and the film's outer layers rigid. There is no dipole correction. The search had left different reconstructions on the slab's top and its underside, and the film was laid on each. The first is the top's, and the second is the underside's, copied to the top. The work is counted from the more stable interface, which is the first, to the lower of the two bare slabs and of the two free films. The structures, the distances and the work before the sides relax are that interface's. The ceramic's surface energy is that of a slab with the lower of those two reconstructions on both sides, by r²SCAN+rVV10, with its own PAW datasets and a smooth cutoff centred on 510 eV. Each material's crystal, the ceramic's surface energy and the metal's were calculated once beforehand, and aren't among this design's timed runs. The crystals are from the DFT code, and a surface energy whose method isn't given above is from the DFT code.", "check_against_measurements": {"summary": "This method failed its check. The work of adhesion was compared with published wetting, mostly read at second hand. Nearly all is of liquid drops, whose works were divided by 0.78, the median ratio of the liquids' measured tensions to the calculated surface energies. On 27 pairs, changes were 0.65 J/m² off, where 0.45 was allowed and predicting none gives 0.61, and the values were 0.7 J/m² too high on average, perhaps because the measured faces were oxidised. Changes of metal on one crystal were 0.44 off, against 0.70, and changes of crystal 0.92, against 0.36. The angle was not scored, and the height and the barrier are unchecked. Only six of the listed crystals were compared, and no film of Sb, Bi or a compound.", "properties": {}}, "warnings": ["To fit the cell, the film is strained by over 7% in one direction, far more than a thick film would hold. The work to part is that strained film's, while the metal's surface energy, which sets the contact angle and caps the work of adhesion, is the unstrained one."], "caution": "Some of these results are doubtful; see the notes after them.", "work_of_adhesion_J_per_m2": 0.94, "work_to_part_J_per_m2": 0.95, "work_to_part_before_sides_relax_J_per_m2": 1.96, "work_to_part_by_PET_MAD_J_per_m2": null, "given_back_as_sides_relax_J_per_m2": null, "contact_angle_degrees": 0, "metal_surface_energy_J_per_m2": 0.47, "ceramic_surface_energy_mean_of_both_faces_J_per_m2": 2.9, "first_layer_above_highest_ceramic_atom_angstrom": 2.14, "first_layer_to_nearest_ceramic_atom": {"Tl–Si": {"least_angstrom": 2.74, "mean_angstrom": 3.11, "film_atoms": 13, "film_atoms_near_the_least": 6, "near_means_within_angstrom": 0.35}, "Tl–N": {"least_angstrom": 2.26, "mean_angstrom": 2.97, "film_atoms": 13, "film_atoms_near_the_least": 3, "near_means_within_angstrom": 0.35}}, "in_the_top_angstrom_of_a_cell_of_the_bare_face": "5 N and 3 Si, for the reconstruction under the film", "area_angstrom2": 130.4, "film_principal_strains": [0.0566, -0.0995], "angle_as_laid_between_film_shortest_in_plane_bond_and_face_shortest_repeat_degrees": 30.6, "k_mesh": [5, 1, 1], "electron_barrier_with_HSE06_edges_eV": 4.1, "ceramic_HSE06_gap_on_its_mesh_eV": 6.14, "barrier_range_over_the_middle_atoms_eV": 0.54, "barrier_definition": "The bulk's HSE06 conduction edge, lined up on the electrostatic potential at the slab's middle atoms, less the slab's r²SCAN+rVV10 Fermi level. The range is the span of those atoms' line-ups. That span is between single sites of a thin, relaxed slab, and isn't the mean's error. In 173 test designs the innermost atoms alone moved the mean by at most about 0.25 eV.", "crystals": ["Si₃N₄ is indexed in P31c, with a = 7.742 Å, c = 5.614 Å, as DFT relaxed it. It started from the Materials Project's entry mp-2245, which PET-MAD relaxed first."], "structure_relaxed_by_PET_MAD": {"cell_angstrom": [[0.0, 5.614, 0.0], [-23.226, 0.0, 0.0], [0.0, 0.0, 34.229]], "elements": ["Si", "Si", "Si", "Si", "Si", "Si", "N", "N", "N", "N", "N", "N", "N", "N", "N", "N", "N", "N", "N", "N", "N", "Si", "Si", "Si", "Si", "Si", "Si", "Si", "Si", "Si", "Si", "Si", "Si", "N", "N", "N", "N", "N", "N", "N", "N", "N", "N", "N", "N", "N", "N", "N", "N", "N", "N", "Si", "Si", "Si", "Si", "Si", "Si", "Si", "Si", "Si", "Si", "Si", "Si", "N", "N", "N", "N", "N", "N", "N", "N", "N", "N", "N", "N", "N", "N", "N", "Si", "Si", "Si", "Si", "Si", "Si", "Si", "Si", "Si", "Si", "Si", "Si", "N", "N", "N", "N", "N", "N", "N", "N", "N", "N", "N", "N", "N", "N", "N", "Si", "Si", "Si", "Si", "Si", "Si", "Si", "Si", "Si", "Si", "Si", "Si", "N", "N", "N", "N", "N", "N", "N", "N", "N", "N", "N", "N", "N", "N", "N", "N", "N", "N", "Si", "Si", "Si", "Si", "Si", "Si", "Si", "Si", "Si", "Si", "Si", "Si", "N", "N", "N", "N", "N", "N", "N", "N", "N", "N", "N", "N", "N", "N", "N", "Si", "Si", "Si", "Si", "Si", "Si", "Tl", "Tl", "Tl", "Tl", "Tl", "Tl", "Tl", "Tl", "Tl", "Tl", "Tl", "Tl", "Tl", "Tl", "Tl", "Tl", "Tl", "Tl", "Tl", "Tl", "Tl", "Tl", "Tl", "Tl", "Tl", "Tl", "Tl", "Tl", "Tl", "Tl", "Tl", "Tl", "Tl", "Tl", "Tl", "Tl", "Tl", "Tl", "Tl", "Tl", "Tl", "Tl", "Tl", "Tl", "Tl", "Tl", "Tl", "Tl", "Tl", "Tl", "Tl", "Tl"], "positions_angstrom": [[-2.397, 2.64, 6.534], [-10.139, 2.64, 6.534], [-17.881, 2.64, 6.534], [-4.316, 4.49, 6.71], [-12.058, 4.49, 6.71], [-19.801, 4.49, 6.71], [-6.486, 2.674, 5.5], [-14.228, 2.674, 5.5], [-21.97, 2.674, 5.5], [-5.366, 0.078, 5.989], [-13.108, 0.078, 5.989], [-20.85, 0.078, 5.989], [-3.924, 2.968, 5.928], [-11.666, 2.968, 5.928], [-19.408, 2.968, 5.928], [-1.309, 1.409, 6.053], [-9.051, 1.409, 6.053], [-16.793, 1.409, 6.053], [-1.311, 3.94, 6.152], [-9.053, 3.94, 6.152], [-16.796, 3.94, 6.152], [-0.106, 2.694, 6.346], [-7.848, 2.694, 6.346], [-15.59, 2.694, 6.346], [-1.415, 5.501, 6.854], [-9.157, 5.501, 6.854], [-16.899, 5.501, 6.854], [-6.213, 0.022, 7.577], [-13.955, 0.022, 7.577], [-21.697, 0.022, 7.577], [-5.227, 1.82, 6.013], [-12.969, 1.82, 6.013], [-20.711, 1.82, 6.013], [-3.04, 5.444, 7.486], [-10.782, 5.444, 7.486], [-18.524, 5.444, 7.486], [-5.354, 4.26, 8.086], [-13.096, 4.26, 8.086], [-20.838, 4.26, 8.086], [-0.1, 5.583, 8.052], [-7.843, 5.583, 8.052], [-15.585, 5.583, 8.052], [-23.136, 2.735, 8.14], [-7.652, 2.735, 8.14], [-15.394, 2.735, 8.14], [-5.274, 1.491, 8.033], [-13.016, 1.491, 8.033], [-20.758, 1.491, 8.033], [-2.644, 2.432, 8.268], [-10.386, 2.432, 8.268], [-18.128, 2.432, 8.268], [-3.626, 1.061, 8.594], [-11.368, 1.061, 8.594], [-19.11, 1.061, 8.594], [-6.079, 2.876, 8.725], [-13.822, 2.876, 8.725], [-21.564, 2.876, 8.725], [-1.23, 2.677, 9.21], [-8.972, 2.677, 9.21], [-16.715, 2.677, 9.21], [-0.337, 5.523, 9.775], [-8.079, 5.523, 9.775], [-15.822, 5.523, 9.775], [-1.194, 1.302, 10.279], [-8.936, 1.302, 10.279], [-16.678, 1.302, 10.279], [-1.208, 4.09, 10.213], [-8.95, 4.09, 10.213], [-16.693, 4.09, 10.213], [-3.872, 0.802, 10.279], [-11.614, 0.802, 10.279], [-19.356, 0.802, 10.279], [-6.017, 2.644, 10.432], [-13.76, 2.644, 10.432], [-21.502, 2.644, 10.432], [-6.566, 5.425, 10.652], [-14.308, 5.425, 10.652], [-22.05, 5.425, 10.652], [-5.442, 1.1, 10.974], [-13.184, 1.1, 10.974], [-20.926, 1.1, 10.974], [-2.522, 1.1, 11.358], [-10.264, 1.1, 11.358], [-18.006, 1.1, 11.358], [-6.393, 3.907, 11.523], [-14.135, 3.907, 11.523], [-21.878, 3.907, 11.523], [-1.602, 3.889, 11.881], [-9.344, 3.889, 11.882], [-17.088, 3.887, 11.88], [-2.75, 2.621, 12.186], [-10.49, 2.62, 12.187], [-18.236, 2.62, 12.186], [-2.239, 5.401, 12.441], [-9.982, 5.4, 12.442], [-17.73, 5.396, 12.44], [-23.236, 3.65, 12.571], [-7.751, 3.649, 12.57], [-15.494, 3.645, 12.568], [-5.104, 1.295, 12.686], [-12.841, 1.289, 12.687], [-20.59, 1.29, 12.69], [-5.148, 4.114, 12.731], [-12.889, 4.106, 12.733], [-20.637, 4.11, 12.739], [-4.203, 2.729, 13.135], [-11.94, 2.723, 13.14], [-19.688, 2.724, 13.136], [-5.126, 5.531, 13.707], [-12.86, 5.524, 13.708], [-20.609, 5.528, 13.716], [-2.243, 5.529, 14.15], [-9.984, 5.526, 14.152], [-17.732, 5.517, 14.151], [-7.556, 3.901, 14.254], [-15.294, 3.892, 14.25], [-23.042, 3.899, 14.254], [-6.642, 5.421, 14.7], [-14.379, 5.411, 14.692], [-22.131, 5.42, 14.713], [-1.44, 4.13, 14.774], [-9.18, 4.128, 14.776], [-16.922, 4.119, 14.77], [-3.81, 5.522, 14.802], [-11.55, 5.51, 14.81], [-19.297, 5.506, 14.816], [-3.916, 2.734, 14.842], [-11.65, 2.723, 14.85], [-19.396, 2.72, 14.845], [-1.458, 1.377, 14.588], [-9.197, 1.374, 14.588], [-16.936, 1.364, 14.571], [-6.771, 2.64, 15.144], [-14.51, 2.63, 15.142], [-22.253, 2.635, 15.142], [-7.667, 1.182, 15.23], [-15.406, 1.171, 15.217], [-23.158, 1.185, 15.238], [-2.274, 2.725, 15.417], [-10.005, 2.72, 15.428], [-17.747, 2.708, 15.402], [-5.229, 2.674, 15.986], [-12.966, 2.66, 15.989], [-20.711, 2.663, 15.982], [-3.968, 5.493, 16.537], [-11.705, 5.469, 16.551], [-19.452, 5.45, 16.562], [-5.164, 1.14, 16.814], [-12.901, 1.124, 16.815], [-20.641, 1.125, 16.822], [-5.2, 4.19, 16.868], [-12.944, 4.174, 16.869], [-20.704, 4.173, 16.871], [-0.089, 0.522, 16.864], [-7.831, 0.498, 16.845], [-15.568, 0.478, 16.827], [-2.12, 2.465, 17.056], [-9.824, 2.456, 17.067], [-17.569, 2.408, 17.034], [-2.69, 5.372, 17.548], [-10.429, 5.362, 17.564], [-18.154, 5.321, 17.541], [-1.572, 0.999, 17.664], [-9.297, 0.976, 17.658], [-17.03, 0.936, 17.645], [-6.315, 5.47, 16.691], [-14.048, 5.457, 16.678], [-21.809, 5.462, 16.685], [-4.776, 0.953, 20.176], [-3.001, 3.63, 19.093], [-1.01, 1.363, 20.322], [-8.456, 0.975, 20.296], [-6.811, 3.766, 20.272], [-12.386, 0.907, 20.165], [-10.419, 3.622, 19.183], [-16.085, 0.908, 20.261], [-14.253, 3.736, 20.206], [-19.624, 5.175, 20.79], [-17.594, 3.595, 19.087], [-22.891, 4.265, 20.343], [-20.662, 2.172, 19.653], [-4.748, 3.41, 23.025], [-2.905, 0.808, 22.992], [-1.287, 3.762, 23.169], [-8.386, 3.006, 23.147], [-6.571, 0.415, 23.109], [-11.825, 2.652, 23.026], [-10.104, 5.612, 22.921], [-15.35, 2.177, 23.075], [-13.62, 5.201, 23.21], [-18.846, 1.829, 23.014], [-17.11, 4.763, 23.023], [-22.491, 1.223, 22.973], [-20.978, 4.12, 23.363], [-5.079, 1.305, 25.971], [-3.292, 4.328, 25.971], [-1.505, 1.737, 25.971], [-8.652, 0.873, 25.971], [-6.865, 3.896, 25.971], [-12.225, 0.441, 25.971], [-10.439, 3.464, 25.971], [-15.799, 0.009, 25.971], [-14.012, 3.032, 25.971], [-19.372, 5.192, 25.971], [-17.585, 2.6, 25.971], [-22.945, 4.76, 25.971], [-21.158, 2.168, 25.971], [-5.079, 3.176, 28.729], [-3.292, 0.585, 28.729], [-1.505, 3.608, 28.729], [-8.652, 2.744, 28.729], [-6.865, 0.153, 28.729], [-12.225, 2.312, 28.729], [-10.439, 5.336, 28.729], [-15.799, 1.881, 28.729], [-14.012, 4.904, 28.729], [-19.372, 1.449, 28.729], [-17.585, 4.472, 28.729], [-22.945, 1.017, 28.729], [-21.158, 4.04, 28.729]]}, "structure_relaxed_by_DFT": {"cell_angstrom": [[0.0, 5.614, 0.0], [-23.226, 0.0, 0.0], [0.0, 0.0, 34.229]], "elements": ["Si", "Si", "Si", "Si", "Si", "Si", "N", "N", "N", "N", "N", "N", "N", "N", "N", "N", "N", "N", "N", "N", "N", "Si", "Si", "Si", "Si", "Si", "Si", "Si", "Si", "Si", "Si", "Si", "Si", "N", "N", "N", "N", "N", "N", "N", "N", "N", "N", "N", "N", "N", "N", "N", "N", "N", "N", "Si", "Si", "Si", "Si", "Si", "Si", "Si", "Si", "Si", "Si", "Si", "Si", "N", "N", "N", "N", "N", "N", "N", "N", "N", "N", "N", "N", "N", "N", "N", "Si", "Si", "Si", "Si", "Si", "Si", "Si", "Si", "Si", "Si", "Si", "Si", "N", "N", "N", "N", "N", "N", "N", "N", "N", "N", "N", "N", "N", "N", "N", "Si", "Si", "Si", "Si", "Si", "Si", "Si", "Si", "Si", "Si", "Si", "Si", "N", "N", "N", "N", "N", "N", "N", "N", "N", "N", "N", "N", "N", "N", "N", "N", "N", "N", "Si", "Si", "Si", "Si", "Si", "Si", "Si", "Si", "Si", "Si", "Si", "Si", "N", "N", "N", "N", "N", "N", "N", "N", "N", "N", "N", "N", "N", "N", "N", "Si", "Si", "Si", "Si", "Si", "Si", "Tl", "Tl", "Tl", "Tl", "Tl", "Tl", "Tl", "Tl", "Tl", "Tl", "Tl", "Tl", "Tl", "Tl", "Tl", "Tl", "Tl", "Tl", "Tl", "Tl", "Tl", "Tl", "Tl", "Tl", "Tl", "Tl", "Tl", "Tl", "Tl", "Tl", "Tl", "Tl", "Tl", "Tl", "Tl", "Tl", "Tl", "Tl", "Tl", "Tl", "Tl", "Tl", "Tl", "Tl", "Tl", "Tl", "Tl", "Tl", "Tl", "Tl", "Tl", "Tl"], "positions_angstrom": [[-2.397, 2.64, 6.534], [-10.139, 2.64, 6.534], [-17.881, 2.64, 6.534], [-4.316, 4.49, 6.71], [-12.058, 4.49, 6.71], [-19.801, 4.49, 6.71], [-6.486, 2.674, 5.5], [-14.228, 2.674, 5.5], [-21.97, 2.674, 5.5], [-5.366, 0.078, 5.989], [-13.108, 0.078, 5.989], [-20.85, 0.078, 5.989], [-3.924, 2.968, 5.928], [-11.666, 2.968, 5.928], [-19.408, 2.968, 5.928], [-1.309, 1.409, 6.053], [-9.051, 1.409, 6.053], [-16.793, 1.409, 6.053], [-1.311, 3.94, 6.152], [-9.053, 3.94, 6.152], [-16.796, 3.94, 6.152], [-0.106, 2.694, 6.346], [-7.848, 2.694, 6.346], [-15.59, 2.694, 6.346], [-1.415, 5.501, 6.854], [-9.157, 5.501, 6.854], [-16.899, 5.501, 6.854], [-6.213, 0.022, 7.577], [-13.955, 0.022, 7.577], [-21.697, 0.022, 7.577], [-5.227, 1.82, 6.013], [-12.969, 1.82, 6.013], [-20.711, 1.82, 6.013], [-3.04, 5.444, 7.486], [-10.782, 5.444, 7.486], [-18.524, 5.444, 7.486], [-5.354, 4.26, 8.086], [-13.096, 4.26, 8.086], [-20.838, 4.26, 8.086], [-0.1, 5.583, 8.052], [-7.843, 5.583, 8.052], [-15.585, 5.583, 8.052], [-23.136, 2.735, 8.14], [-7.652, 2.735, 8.14], [-15.394, 2.735, 8.14], [-5.274, 1.491, 8.033], [-13.016, 1.491, 8.033], [-20.758, 1.491, 8.033], [-2.644, 2.432, 8.268], [-10.386, 2.432, 8.268], [-18.128, 2.432, 8.268], [-3.626, 1.061, 8.594], [-11.368, 1.061, 8.594], [-19.11, 1.061, 8.594], [-6.079, 2.876, 8.725], [-13.822, 2.876, 8.725], [-21.564, 2.876, 8.725], [-1.23, 2.677, 9.21], [-8.972, 2.677, 9.21], [-16.715, 2.677, 9.21], [-0.337, 5.523, 9.775], [-8.079, 5.523, 9.775], [-15.822, 5.523, 9.775], [-1.194, 1.302, 10.279], [-8.936, 1.302, 10.279], [-16.678, 1.302, 10.279], [-1.208, 4.09, 10.213], [-8.95, 4.09, 10.213], [-16.693, 4.09, 10.213], [-3.872, 0.802, 10.279], [-11.614, 0.802, 10.279], [-19.356, 0.802, 10.279], [-6.017, 2.644, 10.432], [-13.76, 2.644, 10.432], [-21.502, 2.644, 10.432], [-6.566, 5.425, 10.652], [-14.308, 5.425, 10.652], [-22.05, 5.425, 10.652], [-5.442, 1.1, 10.974], [-13.184, 1.1, 10.974], [-20.926, 1.1, 10.974], [-2.522, 1.1, 11.358], [-10.264, 1.1, 11.358], [-18.006, 1.1, 11.358], [-6.393, 3.907, 11.523], [-14.135, 3.907, 11.523], [-21.878, 3.907, 11.523], [-1.588, 3.884, 11.9], [-9.331, 3.883, 11.899], [-17.075, 3.88, 11.896], [-2.734, 2.615, 12.202], [-10.475, 2.613, 12.206], [-18.221, 2.613, 12.203], [-2.217, 5.412, 12.445], [-9.962, 5.411, 12.449], [-17.709, 5.405, 12.444], [-23.233, 3.586, 12.545], [-7.75, 3.586, 12.544], [-15.493, 3.58, 12.541], [-5.079, 1.318, 12.654], [-12.816, 1.31, 12.657], [-20.562, 1.308, 12.658], [-5.117, 4.121, 12.681], [-12.857, 4.112, 12.685], [-20.606, 4.117, 12.69], [-4.201, 2.742, 13.146], [-11.939, 2.734, 13.154], [-19.69, 2.735, 13.146], [-5.182, 5.545, 13.655], [-12.917, 5.535, 13.656], [-20.668, 5.539, 13.67], [-2.247, 5.556, 14.166], [-9.992, 5.55, 14.171], [-17.74, 5.537, 14.164], [-7.551, 3.913, 14.23], [-15.289, 3.904, 14.226], [-23.034, 3.909, 14.232], [-6.732, 5.451, 14.408], [-14.472, 5.44, 14.4], [-22.22, 5.448, 14.427], [-1.447, 4.137, 14.741], [-9.19, 4.131, 14.748], [-16.93, 4.12, 14.744], [-3.858, 5.584, 14.753], [-11.602, 5.569, 14.765], [-19.344, 5.559, 14.773], [-3.929, 2.783, 14.878], [-11.666, 2.769, 14.891], [-19.412, 2.762, 14.878], [-1.438, 1.356, 14.702], [-9.178, 1.346, 14.711], [-16.918, 1.337, 14.68], [-6.767, 2.652, 15.138], [-14.506, 2.639, 15.137], [-22.246, 2.641, 15.136], [-7.553, 1.109, 15.224], [-15.299, 1.101, 15.206], [-23.052, 1.111, 15.235], [-2.258, 2.758, 15.406], [-9.992, 2.748, 15.421], [-17.74, 2.73, 15.384], [-5.273, 2.797, 16.029], [-13.013, 2.774, 16.04], [-20.755, 2.767, 16.03], [-4.094, 5.593, 16.454], [-11.842, 5.554, 16.471], [-19.568, 5.52, 16.487], [-5.167, 1.285, 16.923], [-12.904, 1.262, 16.941], [-20.628, 1.25, 16.943], [-5.269, 4.338, 16.882], [-13.031, 4.316, 16.887], [-20.775, 4.301, 16.891], [-0.022, 0.553, 16.886], [-7.759, 0.512, 16.863], [-15.504, 0.494, 16.835], [-2.068, 2.558, 17.073], [-9.778, 2.525, 17.088], [-17.551, 2.473, 17.048], [-2.738, 5.472, 17.424], [-10.487, 5.434, 17.448], [-18.2, 5.362, 17.438], [-1.559, 1.026, 17.513], [-9.29, 0.976, 17.485], [-17.046, 0.932, 17.459], [-6.286, 5.664, 17.58], [-14.044, 5.648, 17.576], [-21.782, 5.634, 17.568], [-4.466, 1.051, 19.953], [-2.866, 3.756, 18.943], [-0.894, 1.61, 20.199], [-8.208, 0.92, 20.134], [-6.426, 3.762, 19.818], [-11.888, 0.956, 19.81], [-10.093, 3.73, 19.06], [-15.768, 0.966, 20.064], [-13.752, 3.737, 19.774], [-19.202, 5.358, 20.25], [-17.051, 3.72, 18.87], [-22.62, 4.556, 19.948], [-20.44, 2.4, 19.548], [-4.529, 3.687, 22.63], [-2.748, 1.087, 22.824], [-1.025, 4.048, 22.633], [-8.155, 3.289, 22.701], [-6.365, 0.633, 22.757], [-11.591, 2.905, 22.671], [-9.965, 5.864, 22.802], [-15.103, 2.408, 22.784], [-13.454, 5.424, 22.72], [-18.645, 1.94, 22.683], [-16.954, 4.895, 22.74], [-22.229, 1.421, 22.691], [-20.682, 4.356, 22.886], [-4.854, 1.646, 25.492], [-3.068, 4.669, 25.492], [-1.281, 2.077, 25.492], [-8.428, 1.214, 25.492], [-6.641, 4.237, 25.492], [-12.001, 0.782, 25.492], [-10.214, 3.805, 25.492], [-15.574, 0.35, 25.492], [-13.788, 3.373, 25.492], [-19.148, 5.532, 25.492], [-17.361, 2.941, 25.492], [-22.721, 5.1, 25.492], [-20.934, 2.509, 25.492], [-4.854, 3.517, 28.25], [-3.068, 0.926, 28.25], [-1.281, 3.949, 28.25], [-8.428, 3.085, 28.25], [-6.641, 0.494, 28.25], [-12.001, 2.653, 28.25], [-10.214, 5.676, 28.25], [-15.574, 2.221, 28.25], [-13.788, 5.244, 28.25], [-19.148, 1.79, 28.25], [-17.361, 4.813, 28.25], [-22.721, 1.358, 28.25], [-20.934, 4.381, 28.25]]}, "work_of_adhesion_is_capped": "The calculated work to part is larger than the metal's own work of cohesion, so the work of adhesion is the latter. The work to part is the interface's, and a margin of under about 0.1 J/m² doesn't settle which would break first.", "notes_on_the_results": {"warnings": ["The first layer's atoms have moved sideways against one another by 0.5 Å in rms, so that layer has turned or rearranged under the rest of the film, and the results are for that structure.", "The film lies on a reconstruction that, when bare, is 0.28 J/m² above the other. The work to part assumes that the face has time to rebuild as it's bared, and would be 1.23 J/m² if it hadn't. A film that is laid cold may stay on the lower reconstruction, where it takes 0.72 J/m² to part.", "The face's reconstructions come from short searches, so the film or the bare face may prefer yet another.", "In every placing that PET-MAD tried, some atom left its layer, so this interface is not abrupt."], "why_null": "work_to_part_by_PET_MAD_J_per_m2 and given_back_as_sides_relax_J_per_m2 weren't calculated for the slabs that give the work to part."}, "run_times": ["search of a film's placings with PET-MAD (220 atoms): 207 s on 16 vCPUs (Intel Xeon).", "r²SCAN+rVV10 relaxation of a slab, 5 runs (52 to 220 atoms): 154 to 2,216 s each on 16 vCPUs (AMD EPYC, Intel Xeon).", "r²SCAN+rVV10 single point of a bare slab, 2 runs (168 atoms): 90 to 94 s each on 16 vCPUs (Intel Xeon).", "r²SCAN+rVV10 single point of a bare film in the DFT code, 2 runs (52 atoms): 36 to 82 s each on 16 vCPUs (Intel Xeon).", "r²SCAN+rVV10 single point of a joined cell, 2 runs (220 atoms): 71 to 100 s each on 32 vCPUs (Intel Xeon).", "r²SCAN+rVV10 single point of a crystal (28 atoms): 23 s on 16 vCPUs (Intel Xeon).", "HSE06 single point of a crystal (28 atoms): 81 s on 16 vCPUs (Intel Xeon).", "search of a film's placings with PET-MAD (220 atoms): 198 s on 16 vCPUs (AMD EPYC).", "r²SCAN+rVV10 relaxation of a joined cell (220 atoms): 1,242 s on 32 vCPUs (Intel Xeon).", "r²SCAN+rVV10 relaxation of a bare slab, 2 runs (168 atoms): 303 to 858 s each on 16 vCPUs (Intel Xeon).", "r²SCAN+rVV10 relaxation of a bare film in the DFT code, 2 runs (52 atoms): 214 to 565 s each on 16 vCPUs (Intel Xeon)."]}